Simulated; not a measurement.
{"formula": "Hf2Mn12P7", "space_group": "P-6", "property": "altermagnetism and spin splitting", "method": {"name": "r²SCAN", "program": "dft", "known_error": "Its classing of a given order agreed with a second analysis for all 137 antiferromagnets in our tests, so it is as sure as the calculated order and structure."}, "notes": ["The values leave out spin–orbit coupling.", "The remaining notes are on the crystal's structure and ground state.", "r²SCAN can give a metal moments that are too large, or that the real one lacks, and can choose the wrong order.", "r²SCAN's large moments on Mn made several metals' volumes over 5% too large in our tests."], "caution": "The crystal's structure or ground state is in some doubt; see the notes after the results.", "values": {"is_altermagnet": false, "largest_spin_moment_within_a_sphere_μB": 3.49}, "structure": {"cell": {"a": 9.4, "c": 3.524}, "sites": [["Hf", "1a", 0, 0, 0], ["Hf", "1d", "1/3", "2/3", 0.5], ["Mn", "3j", 0.0982, 0.3831, 0], ["Mn", "3j", 0.3855, 0.2197, 0], ["Mn", "3k", 0.0552, 0.7673, 0.5], ["Mn", "3k", 0.5325, 0.1071, 0.5], ["P", "1e", "2/3", "1/3", 0], ["P", "3j", 0.0895, 0.6217, 0], ["P", "3k", 0.2421, 0.0445, 0.5]], "relaxed_in": "r²SCAN", "starting_structure": "a calculated one from the Alexandria database"}, "ground_state": {"method": "r²SCAN", "program": "dft", "energy_above_hull_meV_per_atom": 13, "magnetic_order": "antiferromagnetic", "kind_of_order_is_decided_in_this_method": false}, "notes_on_the_results": {"notes": ["In the calculated order, spins are parallel out to 2.58 Å, and opposed in 2/3 of the Mn1–Mn2 pairs at 2.65 Å and in 2/3 of the Mn2–Mn4 pairs at 2.75 Å. An element's sites are numbered as they come in the structure. The real crystal's pattern can be another.", "It isn't an altermagnet, since a translation takes one spin's atoms to the other's, which makes the two spins' bands the same at every k-point. None of the orders that were searched is one.", "The remaining notes are on the crystal's structure and ground state.", "The crystal lies 13 meV per atom above another structure of this formula, one from Alexandria in space group P-6, which starts out like this one and relaxes to a lower minimum.", "The magnetic order is undecided, since the lowest states are too close to rank with confidence.", "A non-collinear magnetic order, of which none was calculated, is likely to be lower.", "In its magnetic order, a distortion strains the crystal by up to 0.3% and shifts atoms by up to 0.10 Å, which is averaged out in the structure that is given."]}}